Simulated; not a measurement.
{"formula": "LaSiBO5", "space_group": "P3_1", "property": "doping limits", "method": {"name": "r²SCAN supercells of the charged native defects, at one k-point, corrected for their size, and set against HSE06's band edges", "program": "VASP 6.6.1, with our DFT code for the band edges and the permittivity, and pydefect 0.10.1 for the correction", "known_error": "Where two crystals' limits differed by 0.75 eV or more, the one with the lower value had reached the higher measured carrier density in 26 of 26 p-type pairs, mostly against three oxides, and 36 of 47 n-type ones, and in wide gaps the limits can be too hopeful by 0.7 eV or more."}, "notes": ["A limit is the Fermi level at which the first of these native defects costs nothing, and says nothing of whether a dopant dissolves or is shallow.", "The remaining notes are on the crystal's structure and ground state.", "The gap in r²SCAN is typically 20 to 30% too narrow, by our tests."], "caution": "Some of these results are doubtful; see the notes after them.", "structure": {"cell": {"a": 6.89, "c": 6.738}, "sites": [["La", "3a", -0.0008, 0.4093, 0], ["Si", "3a", -0.002, 0.4135, 0.5016], ["B", "3a", 0.1011, 0.1133, 0.3123], ["O", "3a", -0.0513, 0.9476, 0.4518], ["O", "3a", 0.1348, 0.6068, 0.6611], ["O", "3a", 0.1532, 0.3465, 0.361], ["O", "3a", 0.3324, 0.1414, 0.3137], ["O", "3a", 0.5458, 0.3987, 0.6716]], "relaxed_in": "r²SCAN", "starting_structure": "a measured one from the Crystallography Open Database"}, "values": {"host_band_gap_eV": 7.18, "p_type_limit_above_valence_band_eV": 1.48, "n_type_limit_below_conduction_band_eV": 2.04, "growth_for_these_limits": "the best for each doping"}, "ground_state": {"method": "r²SCAN", "program": "our DFT code", "energy_above_hull_meV_per_atom": 0, "magnetic_order": "none"}, "notes_on_the_results": {"notes": ["The limits are from vacancies of La, Si, B and O; interstitial La, Si, B and O; the antisites O on La, O on Si, O on B, La on O, Si on O, Si on La, Si on B, B on O and B on Si. Of the sites of O, only three were calculated. Net charges are in brackets, with any spin. With its electrons paired, each is taken at its usual charges, or, if it has none, at growing charges of both signs, up to one that is too great for it, and beyond 4 only as far as its ions' full charges lead. Unpaired electrons are tried where one of those states has a level for them. A listed state needn't be the defect's stable one anywhere in the gap, and at a high charge may include carriers that the host traps beside it. The supercell has 72 atoms, and its images lie 9.6 Å apart. There, at one mean-value k-point, away from Γ, VASP relaxed 156 defect structures with PBEsol, and then, with r²SCAN, each defect's best at each charge that it held. A relaxation stops, often at its first step in the second functional, once it is predicted to gain under 4 meV more in the first or 8 meV in the second, and that gain is counted. One that runs out of steps may have up to 50 meV left. The size correction (after Kumagai and Oba) uses a static permittivity of 10.4 to 11.8 by axis.", "Aligned by the mean electrostatic potential, HSE06's valence-band top lies 0.86 eV below r²SCAN's, and its conduction-band bottom 1.05 eV above r²SCAN's, whose gap is 5.28 eV with the supercell's settings. The chemical potentials are bounded by the crystal's competing phases, calculated in our DFT code with r²SCAN at 0 K, and by O₂ at 1000 K and 1 bar, with free energies from CODATA and the NIST-JANAF tables. Any lower form of its own formula is ignored.", "p-type limit: 1.48 eV, counted from the valence-band top into the gap. With the Fermi level there, the O vacancy (2+) costs nothing. This is in the growth that favours p-type doping most, with chemical potentials, counted from the elements at 0 K, of −8.50 eV for La, −7.07 eV for Si, −4.92 eV for B and −1.10 eV for O, in equilibrium with O₂ gas at 1000 K and 1 bar, solid La₄B₁₄O₂₇ from the Materials Project and solid LaBO₃ from the Materials Project.", "In that growth, with the Fermi level at the valence-band top, the formation energies, in the order in which the donors would pin it, are −2.95 eV for the O vacancy (2+), −1.02 eV for Si on B (+), −1.94 eV for interstitial B (3+), 0.29 eV for interstitial Si (4+), 0.38 eV for Si on O (5+, spin 1/2), 1.95 eV for Si on O (4+), 1.53 eV for interstitial La (3+), 2.34 eV for La on O (4+, spin 1/2), 2.11 eV for B on O (3+), 2.69 eV for interstitial Si (3+, spin 1/2), 2.32 eV for interstitial B (2+, spin 1/2), 1.66 eV for the O vacancy (+, spin 1/2), 5.04 eV for Si on O (3+, spin 1/2), 5.34 eV for O on B (3+), 6.06 eV for La on O (3+), 5.05 eV for B on O (2+, spin 1/2), 5.27 eV for O on B (2+, spin 1/2), 5.47 eV for interstitial La (2+, spin 1/2), 4.04 eV for Si on La (+), 8.09 eV for Si on O (2+), 9.83 eV for La on O (2+, spin 1/2), 5.71 eV for O on B (+), 5.86 eV for O on Si (+, spin 1/2), 7.36 eV for B on O (+), 12.29 eV for Si on O (+, spin 1/2) and 14.31 eV for La on O (+, spin 1). Where a defect costs more at a greater charge, by these energies it never takes that charge with the Fermi level in the gap. For a lower form of interstitial Si (4+), a lower form of La on O (3+), La on O (5+), Si on O (6+) and B on O (5+) there is only a rough estimate from PBEsol, by which each would pin the Fermi level later. Around the O vacancy (2+), its 2 nearest B (at first 1.44 Å away) move by 0.3 to 0.6 Å outwards.", "n-type limit: 2.04 eV, counted from the conduction-band bottom into the gap. With the Fermi level there, B on Si (−) costs nothing. This is in the growth that favours n-type doping most, with chemical potentials, counted from the elements at 0 K, of −3.49 eV for La, −0.21 eV for Si, −0.15 eV for B and −4.43 eV for O, in equilibrium with solid SiO₂ from the Materials Project, solid LaB₆ from the Materials Project and solid La₂Si₂O₇ from the Materials Project.", "In that growth, with the Fermi level at the conduction-band bottom, the formation energies, in the order in which the acceptors would pin it, are −2.04 eV for B on Si (−), −5.66 eV for the B vacancy (3−), −4.88 eV for the La vacancy (3−), −3.25 eV for interstitial O (2−), −6.50 eV for O on La (5−), −5.11 eV for the Si vacancy (4−), −5.70 eV for O on B (5−), −2.58 eV for B on O (3−), −3.91 eV for O on Si (5−, spin 1/2), −2.64 eV for O on La (4−, spin 1/2), −1.13 eV for the B vacancy (2−, spin 1/2), −2.13 eV for O on B (4−, spin 1/2), −0.96 eV for the Si vacancy (3−, spin 1/2), −0.49 eV for B on O (2−, spin 1/2), −0.75 eV for O on Si (4−), 0.49 eV for Si on O (4−), 0.46 eV for O on B (3−), 1.27 eV for O on La (3−), 0.99 eV for Si on O (2−), 2.27 eV for O on Si (3−, spin 1/2), 1.18 eV for interstitial O (−, spin 1/2), 1.86 eV for B on O (−), 4.03 eV for O on B (2−, spin 1/2), 5.50 eV for O on La (2−, spin 1/2), 3.23 eV for Si on O (−, spin 1/2), 7.16 eV for O on Si (2−), 7.76 eV for La on O (2−, spin 1/2), 8.72 eV for O on B (−), 9.52 eV for La on O (−), 10.82 eV for O on La (−) and 11.44 eV for O on Si (−, spin 1/2). For a lower form of O on Si (4−), O on Si (6−), a lower form of O on B (5−), La on O (3−) and a lower form of Si on O (4−) there is only a rough estimate from PBEsol, by which each would pin the Fermi level later. B on Si (−) has 4 O at 1.46 to 1.56 Å, where Si had 4 O at 1.60 to 1.66 Å.", "HSE06 often falls short in a gap this wide. DD-RSH-CAM, a hybrid whose exact exchange follows the crystal's screening in r²SCAN, puts the band edges 9.2 eV apart, by our DFT code and without spin–orbit coupling. In oxides that is often 0.5 eV or more too wide. With its edges in place of HSE06's, the same defects would give a p-type limit of 2.83 eV and an n-type limit of 2.68 eV. In our tests on four oxides and nitrides, published n-type limits lay within about 0.2 eV of DD-RSH-CAM's, and three p-type ones between the two hybrids'.", "O on La (+) and O on Si (2+) are left out, since each doesn't hold that charge here, and takes electrons from the valence band or from distant atoms. Si on O (3−) and B on Si (2−) are left out, since each doesn't hold that charge here, and gives electrons to the conduction band or to distant atoms. Whether a defect holds a charge was tested only in PBEsol or r²SCAN, so a state that is left out might be held with the Fermi level between r²SCAN's band edge and HSE06's. One of the runs for each of O on La (5−) and La on O (−) gave no usable energy, so a cheaper form may have been missed.", "The remaining notes are on the crystal's structure and ground state.", "The crystal's relaxation moved far from the starting structure."]}, "run_times": {"this_property": ["Our DFT code, r²SCAN single point (24 atoms, 4×4×4 k-mesh): 14 s on 4 vCPUs (AMD EPYC).", "Our DFT code, HSE06 single point with band energies (24 atoms, 18 k-points, bands at 6 k-points): 1.7 min on 16 vCPUs (AMD EPYC).", "Our DFT code, r²SCAN single point with band energies (24 atoms, 81 k-points, bands at 4 k-points): 20 s on 4 vCPUs (AMD EPYC).", "Our DFT code, r²SCAN DFPT Γ-point phonons, permittivity and Born charges with their ground state (24 atoms, 4×4×4 k-mesh, further k-points of its own for the field's response): 64 s on 16 vCPUs (AMD EPYC).", "pydefect, finite-size charge corrections, 215 runs: 2 to 4 s each on 4 vCPUs, summing to 7.7 min.", "Our DFT code, r²SCAN DFPT permittivity and Born charges with their ground state (24 atoms, 4×4×4 k-mesh, further k-points of its own for the field's response): 15 s on 16 vCPUs (AMD EPYC).", "Our DFT code, RPA@r²SCAN dielectric matrix at one q-point with its ground state (24 atoms, 3 k-points, 1,155 empty bands, 150 eV screening cutoff): 43 s on 16 vCPUs (AMD EPYC).", "Our DFT code, DD-RSH-CAM single point (24 atoms, 18 k-points): 2.1 min on 16 vCPUs (AMD EPYC 7R43).", "Our DFT code, DD-RSH-CAM's screened stand-in single point with band energies (24 atoms, 18 k-points, bands at 6 k-points): 82 s on 16 vCPUs (Intel Xeon 6975P-C).", "Its runs, timed or not, include those on the perfect crystal, and any on an element, but not those behind its hull of competing phases."]}}